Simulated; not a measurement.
{"formula": "Au4Zn3", "space_group": "R-3", "property": "plasma frequency and Fermi velocity", "method": {"name": "r²SCAN", "program": "The DFT code and BoltzTraP2 26.3.1", "known_error": "In our tests on 28 metals, its plasma frequencies missed the measured ones by 13% in the median and were mostly too high, most of all in the magnets Fe and FeSn, at 1.7 and 2.6 times the measured."}, "notes": ["BoltzTraP2 interpolated the bands from 13063 irreducible k-points. The sums over the Fermi surface are at 300 K, without spin–orbit coupling. The plasma frequency is Drude's, unscreened. All electrons are taken to have one mean free path λ, which isn't calculated. Correlations that make electrons heavier are left out."], "structure": {"cell": {"a": 11.865, "c": 5.498}, "sites": [["Au", "3a", 0, 0, 0], ["Au", "3b", 0, 0, 0.5], ["Au", "18f", 0.051, 0.2526, 0.1848], ["Zn", "18f", 0.0501, 0.2316, 0.6908]], "relaxed_in": "r²SCAN", "starting_structure": "a calculated one from the Alexandria database"}, "values": {"plasma_frequency_eV": 7.55, "rms_fermi_velocity_1e5_m_per_s": 11.9, "resistivity_times_mean_free_path_1e-16_ohm_m2": 10.6, "lowest_plasma_frequency_eV": 7.26, "highest_plasma_frequency_eV": 7.69, "resistivity_times_mean_free_path_along_best_axis_1e-16_ohm_m2": 10.3, "resistivity_times_mean_free_path_along_worst_axis_1e-16_ohm_m2": 11.2}, "ground_state": {"method": "r²SCAN", "program": "dft", "energy_above_hull_meV_per_atom": 15, "magnetic_order": "none"}, "notes_on_the_results": {"notes": ["The plasma frequency is 7.69 eV in the ab plane and 7.26 along c, with a root mean square of 7.55. On their own k-mesh, these sums have 0.25 states per eV and atom at the Fermi level.", "The resistivity times λ is 10.3 × 10⁻¹⁶ Ω m² in the ab plane and 11.2 along c, with a harmonic mean of 10.6."]}, "run_times": {"this_property": ["r²SCAN single point with band energies, 30 runs (14 atoms, 250 k-points): from 13 s (bands at 62 k-points) to 2.8 min (bands at 871 k-points) on 16 vCPUs (AMD EPYC), summing to 21 min.", "BoltzTraP2, band interpolation and Boltzmann transport, 4 runs (14 atoms, 6 bands): from 13 s (192 irreducible k-points) to 20 s (1,483 irreducible k-points) on 4 vCPUs (Intel Xeon), summing to 65 s.", "BoltzTraP2, band interpolation and Boltzmann transport, 2 runs (14 atoms, 6 bands): 56 s (4,123 irreducible k-points) and 9.2 min (13,063 irreducible k-points) on 32 vCPUs (Intel Xeon).", "Together these used 11 vCPU-hours."]}}